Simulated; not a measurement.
{"formula": "Mn3CrO8", "space_group": "R-3m", "property": "effective masses", "method": {"name": "r²SCAN+U+rVV10 without spin–orbit coupling or phonons, as the bare bands' conductivity masses, averaged over each edge's carriers at 300 K", "program": "The DFT code and BoltzTraP2 26.3.1"}, "notes": ["A carrier's mass is the harmonic mean over directions.", "The distance to the next band is the least at one k-point, among the states within 0.1 eV of the edge.", "A density-of-states mass is that of one band with both spins which would hold as many carriers.", "The moments are held in their order, which a real crystal may have lost at 300 K. Another order, even of nearly the same energy, can halve or double a heavy mass.", "These masses can depend strongly on the U, and with the same U two codes differed by a quarter in one of our tests. Real carriers in such a crystal may hop as small polarons, which are left out.", "Coordinates of k are in the reciprocal axes of the conventional cell.", "The remaining notes are on the crystal's structure and ground state.", "In our tests on oxides, the gap in r²SCAN with a U missed measured ones by 0.5 eV on average, and was about as often too wide as too narrow.", "r²SCAN+U+rVV10 can choose the wrong magnetic order, or give one to a crystal that really has none."], "caution": "Some of these results are doubtful; see the notes after them.", "structure": {"cell": {"a": 5.744, "c": 13.197}, "sites": [["Mn", "9d", 0.5, 0, 0.5], ["Cr", "3b", 0, 0, 0.5], ["O", "6c", 0, 0, 0.2384], ["O", "18h", 0.1659, 0.8341, 0.0955]], "relaxed_in": "r²SCAN+U+rVV10 (U = 1.7 eV on Mn and 1 eV on Cr)", "starting_structure": "a calculated one from the Alexandria database"}, "values": {"electron_mass_mₑ": 4.2, "electron_masses_by_direction_mₑ": {"in the ab plane": 4.5, "along c": 3.6}, "electron_density_of_states_mass_mₑ": 2.3, "effective_density_of_conduction_states_at_300_K_per_cm3": 8.6e+19, "conduction_bottom_at": "Γ", "distance_to_the_next_conduction_band_of_its_spin_eV": 1.79, "distance_to_the_conduction_bottom_of_the_other_spin_eV": 1.51, "hole_mass_mₑ": 2.5, "hole_masses_by_direction_mₑ": {"in the ab plane": 1.7, "along c": 16}, "hole_density_of_states_mass_mₑ": 5.9, "effective_density_of_valence_states_at_300_K_per_cm3": 3.6e+20, "valence_top_at": "zone-boundary point k = (0, 0.5, 1)", "distance_to_the_next_valence_band_of_its_spin_eV": 0.05, "distance_to_the_valence_top_of_the_other_spin_eV": 0.52}, "ground_state": {"method": "r²SCAN+U+rVV10", "program": "dft", "energy_above_hull_meV_per_atom": 119, "magnetic_order": "ferromagnetic", "kind_of_order_is_decided_in_this_method": false}, "notes_on_the_results": {"notes": ["HSE06 puts the valence top near k = (0.25, 0.25, 0), so the holes' masses may differ from these.", "The gap of these bands, 0.58 eV, is well under HSE06's, 2.10, but HSE06 can overstate the gaps of such compounds, so either may be the nearer.", "The real crystal may be a metal, without these band edges.", "The remaining notes are on the crystal's structure and ground state.", "Another structure of this formula, one from the Materials Project in space group P6_3mc, lies 44 meV per atom below the crystal.", "The magnetic order is undecided, since the lowest states are too close to rank with confidence.", "The gap depends on the order: in r²SCAN+U+rVV10 and on the same k-points, another state, with opposed spins and no net moment, has a gap that is 0.10 eV wider."], "on_the_method": {"known_error": "We have no test on magnets or on bands as narrow as its electrons', whose masses depend strongly on the functional and the U, and whose real carriers often hop as small polarons."}}, "run_times": {"this_property": ["r²SCAN+U+rVV10 single point with band energies, 5 runs (12 atoms, 400 k-points, spin-polarised): from 12 s (bands at 58 k-points) to 27 s (bands at 320 k-points) on 16 vCPUs (AMD EPYC), summing to 1.7 min.", "BoltzTraP2, band interpolation and Boltzmann transport (12 atoms, 4 bands, 558 irreducible k-points): 8 s on 4 vCPUs (Intel Xeon).", "Together these used 27 vCPU-minutes."]}}